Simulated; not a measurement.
{"material": "amorphous SiO₂/largely crystalline HfO₂ with an oxide layer of 50% Dy and 50% Lu", "family": "dipole layers between amorphous silica and largely crystalline hafnia", "design": {"dopant": "Lu", "codopant": "Dy", "share": 50}, "added_cations_1e14_per_cm2": {"Dy": 3.63, "Lu": 3.63}, "method": "Learned potentials made this structure. NEP89 quenched the two films, and PET-MAD relaxed them, and then, with every mass set to 25 u, melted the middle of the stack at 5000 K, held it at 3200 K for 4.5 ps, cooled it to 1400 K in 9 ps and then to 100 K, and relaxed it. r²SCAN in our DFT code at 500 eV (PAW, Γ point, dipole correction) then relaxed it for up to 12 steps, towards 0.12 eV/Å. Atoms tagged 0 stayed where the potentials put them, and those tagged 2 moved as one body. The undoped stacks' and crystalline oxides' values were calculated beforehand in our DFT code, with the same PAW files. A threshold shift is the vacuum step of a blank, which is the same stack with a layer of HfO₂, less this stack's. The learned potential is poor for open 4f shells, so it melted Y in place of Dy, and only the DFT relaxation tells the two apart. There Dy is trivalent, with its 4f electrons held in the core, so their levels are left out of the gap.", "check_against_measurements": "This method missed its check: for six elements, differences between mean shifts were 0.32 V off, where 0.25 was allowed and predicting no change gives 0.44. That supports a large change's direction, and not its size. The other quantities are unchecked. Measured with Dy alone, in other stacks: about −0.25 V from a 1 nm cap, of which an unknown share reached the interface (Van Elshocht et al., Journal of Vacuum Science and Technology B 27, 209, 2009). No measured shift was compared for Lu.", "limits": "There is no silicon channel, gate metal or fixed charge, and the layer was put at the interface by hand. The potentials have no explicit long-range electrostatics. PET-MAD's energies favour large dipoles more than r²SCAN's do, so it probably exaggerates differences between layers. The slab's free faces can set its gap. The melt's height is fixed by an assumed volume for each oxide, which the added thickness mostly repeats.", "note": "This is one small glass. Its step scatters from glass to glass by 0.6 to 1.2 V, depending on the layer, so only the mean of many is a prediction. A state's shares are as our DFT code divides it among the atoms, and another division would give other shares.", "caution": "Some of these results are doubtful; see the notes after them.", "zero_of_the_shifts": "The blank only adds HfO₂ to HfO₂, which should shift nothing, yet its vacuum step lies 0.26 ± 0.05 V from that of the stack with no layer, for an unknown cause. So the zero of these shifts is unsure by about that much, and those from the blank were mostly more negative than the measured ones.", "threshold_shift_of_all_cells_V": {"mean": -0.386, "standard_error": 0.072, "cells": 128, "mean_from_the_stack_with_no_layer": -0.121}, "r2SCAN": {"vacuum_step_hafnia_less_silica_eV": -1.564, "slab_gap_eV": 4.387, "highest_filled_state_shares": {"O": 0.83, "Si": 0.0, "Hf": 0.02, "Dy": 0.0, "Lu": 0.13}, "lowest_empty_state_shares": {"O": 0.39, "Si": 0.0, "Hf": 0.61, "Dy": 0.0, "Lu": 0.0}, "threshold_shift_V": -0.332, "largest_force_left_eV_per_angstrom": 0.109, "dopants": {"Dy": {"effective_coordination_number": 4.73, "oxygen_bond_angstrom": 2.222, "share_of_its_oxygens_on_Si": 0.53, "share_of_its_oxygens_on_Hf": 0.47}, "Lu": {"effective_coordination_number": 5.49, "oxygen_bond_angstrom": 2.206, "share_of_its_oxygens_on_Si": 0.4, "share_of_its_oxygens_on_Hf": 0.55}}, "Si_O_Si_bridges": 40, "oxygens_on_one_Si": 16, "O_O_bonds": 0}, "structure_from_the_learned_potentials": {"cell_angstrom": [10.5, 10.5, 29.0], "elements": "O O O O Si Si O Si Si Si Si O O Si O O O O Si O O O Si O O O Si Si O Si Si Si Si O O O O Si O O O Si O Si O O O O Si O O O O O O Si Si O Si O O O O O Si O O O O Si O O Hf O O O O O O O O O O O O O O Hf O Hf O Hf O O Hf O O O O O Hf Hf O Hf O O O O O Hf O Hf Hf Hf O Hf O Hf O Hf O O O O O O Hf Hf Hf O Hf O O O Hf Hf Hf O O O O Hf Hf O O Dy O O O Dy O Lu O O Dy Lu Lu O O Lu O O Dy O", "tags": "11100110101111110100100100100100010101110111101110000011010011101010010111211112112221122211221212112121222222211222121212121112221211212112111211111111111111111111", "positions_angstrom": [[1.445, 4.153, 11.26], [0.625, 4.429, 13.758], [1.695, 2.26, 12.905], [1.158, 9.436, 7.318], [10.282, 9.322, 8.124], [0.037, 8.05, 15.587], [2.739, 6.83, 12.779], [3.871, 9.848, 6.632], [0.641, 3.382, 12.501], [7.702, 5.45, 6.583], [3.603, 0.315, 9.537], [0.092, 0.017, 12.035], [1.178, 6.567, 10.514], [7.525, 6.693, 11.957], [3.582, 10.272, 13.472], [9.617, 2.966, 12.179], [6.388, 6.367, 6.384], [6.217, 10.104, 12.897], [8.786, 3.986, 8.976], [4.925, 8.612, 6.462], [10.231, 4.583, 9.351], [4.45, 1.598, 8.953], [5.206, 7.167, 7.145], [4.436, 10.346, 10.863], [5.641, 7.363, 8.71], [8.546, 9.056, 5.544], [5.693, 2.837, 13.591], [4.771, 2.083, 7.44], [7.656, 3.997, 5.849], [1.152, 5.058, 9.927], [1.164, 9.407, 5.706], [3.706, 4.853, 8.04], [9.131, 0.048, 5.947], [4.79, 4.971, 9.27], [3.899, 6.18, 7.104], [7.965, 3.469, 10.265], [9.299, 10.493, 7.576], [8.227, 3.747, 11.846], [7.084, 6.978, 13.54], [7.08, 3.178, 12.805], [9.624, 7.906, 7.663], [4.802, 0.231, 12.427], [1.988, 8.871, 11.383], [7.956, 6.536, 14.845], [4.865, 1.86, 12.588], [0.422, 7.996, 5.298], [2.061, 0.574, 10.066], [3.749, 7.103, 10.429], [5.128, 6.437, 9.924], [3.931, 3.467, 7.208], [6.352, 2.299, 7.308], [4.395, 0.877, 6.397], [0.125, 0.099, 5.24], [2.744, 9.601, 5.447], [0.059, 9.18, 16.777], [1.001, 10.039, 10.799], [9.46, 7.758, 6.028], [9.019, 7.807, 14.925], [7.792, 2.586, 6.654], [8.871, 6.288, 5.807], [6.173, 6.336, 11.129], [5.851, 2.232, 15.088], [8.321, 7.996, 11.544], [8.246, 1.367, 5.665], [5.812, 7.831, 16.366], [8.867, 2.793, 7.865], [2.793, 9.754, 16.095], [2.251, 5.004, 8.739], [7.91, 5.144, 8.189], [2.397, 7.33, 11.267], [3.472, 9.816, 8.22], [10.498, 9.433, 9.691], [9.756, 0.768, 16.367], [5.538, 7.477, 17.944], [1.543, 9.515, 23.757], [8.502, 5.079, 14.883], [4.68, 7.594, 15.321], [8.537, 6.015, 20.127], [5.826, 5.977, 19.879], [6.786, 6.017, 23.76], [3.435, 0.619, 18.168], [5.856, 2.602, 19.803], [1.858, 7.764, 21.94], [9.601, 9.52, 23.707], [9.597, 6.024, 23.715], [0.574, 1.946, 15.501], [8.616, 0.552, 18.179], [5.638, 0.767, 23.328], [4.388, 4.274, 21.747], [8.23, 6.02, 22.238], [5.705, 9.496, 19.715], [4.27, 7.71, 19.635], [4.388, 0.767, 21.742], [7.113, 4.269, 21.944], [7.219, 5.995, 18.468], [7.112, 0.768, 21.944], [3.269, 6.011, 20.145], [4.344, 6.027, 23.705], [8.267, 7.799, 18.259], [0.748, 4.17, 17.689], [5.642, 4.268, 23.332], [4.725, 0.874, 19.68], [7.112, 7.769, 21.946], [4.652, 4.292, 19.678], [1.861, 0.767, 21.94], [9.64, 0.768, 21.754], [9.6, 2.518, 23.709], [6.786, 9.519, 23.76], [1.858, 4.271, 21.934], [2.976, 9.516, 22.224], [4.345, 9.52, 23.697], [10.019, 0.806, 19.686], [2.012, 9.63, 18.015], [0.395, 0.766, 23.335], [9.639, 4.271, 21.755], [5.637, 7.768, 23.332], [0.508, 6.625, 16.233], [0.396, 4.267, 23.336], [8.479, 9.539, 20.152], [0.393, 7.766, 23.338], [0.497, 9.395, 19.538], [1.542, 6.013, 23.758], [3.173, 9.433, 20.042], [1.542, 2.52, 23.751], [3.418, 4.47, 18.079], [3.328, 2.53, 20.045], [7.408, 2.587, 18.255], [2.978, 6.018, 22.227], [8.228, 9.519, 22.236], [4.345, 2.519, 23.696], [10.033, 4.35, 19.558], [6.786, 2.518, 23.756], [8.584, 4.455, 18.145], [6.082, 0.943, 17.95], [8.23, 2.518, 22.234], [9.761, 7.804, 19.684], [2.977, 2.52, 22.222], [8.538, 2.49, 19.963], [0.544, 2.595, 19.803], [9.64, 7.765, 21.754], [0.477, 6.216, 19.207], [1.943, 5.884, 17.545], [7.189, 9.59, 18.432], [4.387, 7.767, 21.744], [2.765, 7.694, 18.084], [2.766, 4.855, 13.646], [8.584, 2.419, 16.523], [3.431, 2.436, 16.312], [0.95, 8.61, 14.371], [4.594, 0.645, 16.12], [2.869, 5.393, 15.72], [2.163, 2.528, 18.131], [9.46, 0.08, 14.549], [0.746, 0.852, 17.95], [10.07, 3.98, 15.759], [1.104, 0.505, 13.882], [4.626, 4.079, 16.157], [8.435, 5.345, 11.974], [6.078, 4.242, 17.833], [3.06, 8.412, 14.351], [4.816, 4.188, 13.896], [6.443, 9.326, 16.429], [8.295, 9.515, 13.044], [6.965, 6.641, 16.173]]}, "structure_after_r2SCAN": {"cell_angstrom": [10.5, 10.5, 29.0], "elements": "O O O O Si Si O Si Si Si Si O O Si O O O O Si O O O Si O O O Si Si O Si Si Si Si O O O O Si O O O Si O Si O O O O Si O O O O O O Si Si O Si O O O O O Si O O O O Si O O Hf O O O O O O O O O O O O O O Hf O Hf O Hf O O Hf O O O O O Hf Hf O Hf O O O O O Hf O Hf Hf Hf O Hf O Hf O Hf O O O O O O Hf Hf Hf O Hf O O O Hf Hf Hf O O O O Hf Hf O O Dy O O O Dy O Lu O O Dy Lu Lu O O Lu O O Dy O", "tags": "11100110101111110100100100100100010101110111101110000011010011101010010111211112112221122211221212112121222222211222121212121112221211212112111211111111111111111111", "positions_angstrom": [[1.533, 4.101, 11.22], [0.746, 4.256, 13.706], [1.784, 2.098, 12.772], [1.158, 9.436, 7.318], [10.282, 9.322, 8.124], [0.148, 7.986, 15.459], [2.781, 6.787, 12.746], [3.871, 9.848, 6.632], [0.748, 3.252, 12.42], [7.702, 5.45, 6.583], [3.649, 0.301, 9.53], [0.174, -0.028, 12.007], [1.196, 6.541, 10.528], [7.633, 6.626, 11.893], [4.044, 10.178, 13.491], [9.721, 2.881, 12.063], [6.388, 6.367, 6.384], [6.575, 10.213, 12.582], [8.786, 3.986, 8.976], [4.925, 8.612, 6.462], [10.235, 4.568, 9.366], [4.45, 1.598, 8.953], [5.206, 7.167, 7.145], [4.519, 10.292, 10.809], [5.641, 7.363, 8.71], [8.546, 9.056, 5.544], [5.808, 2.812, 13.485], [4.771, 2.083, 7.44], [7.656, 3.997, 5.849], [1.165, 5.035, 9.926], [1.164, 9.407, 5.706], [3.706, 4.853, 8.04], [9.131, 0.048, 5.947], [4.809, 4.948, 9.252], [3.899, 6.18, 7.104], [7.976, 3.422, 10.245], [9.299, 10.493, 7.576], [8.341, 3.707, 11.8], [7.151, 6.829, 13.461], [7.23, 3.162, 12.801], [9.624, 7.906, 7.663], [5.078, 0.218, 12.299], [2.075, 8.853, 11.353], [8.087, 6.477, 14.734], [5.012, 1.851, 12.445], [0.422, 7.996, 5.298], [2.114, 0.574, 10.063], [3.8, 7.05, 10.435], [5.18, 6.401, 9.91], [3.931, 3.467, 7.208], [6.352, 2.299, 7.308], [4.395, 0.877, 6.397], [0.125, 0.099, 5.24], [2.744, 9.601, 5.447], [0.177, 9.112, 16.661], [1.085, 10.014, 10.764], [9.46, 7.758, 6.028], [9.143, 7.745, 14.796], [7.792, 2.586, 6.654], [8.871, 6.288, 5.807], [6.278, 6.275, 11.062], [5.944, 2.196, 14.979], [8.438, 7.916, 11.474], [8.246, 1.367, 5.665], [5.92, 7.741, 16.266], [8.867, 2.793, 7.865], [2.821, 9.792, 15.893], [2.251, 5.004, 8.739], [7.91, 5.144, 8.189], [2.44, 7.294, 11.242], [3.472, 9.816, 8.22], [10.54, 9.422, 9.688], [9.861, 0.726, 16.27], [5.652, 7.37, 17.836], [1.695, 9.47, 23.62], [8.649, 5.025, 14.789], [4.754, 7.452, 15.269], [8.686, 5.971, 19.99], [5.984, 5.908, 19.775], [6.938, 5.972, 23.622], [3.571, 0.535, 18.01], [5.993, 2.552, 19.676], [2.01, 7.72, 21.803], [9.753, 9.475, 23.57], [9.749, 5.98, 23.577], [0.712, 1.886, 15.434], [8.736, 0.509, 18.064], [5.79, 0.723, 23.191], [4.54, 4.23, 21.61], [8.382, 5.976, 22.1], [5.83, 9.441, 19.574], [4.391, 7.672, 19.498], [4.54, 0.723, 21.604], [7.266, 4.225, 21.807], [7.357, 5.946, 18.343], [7.264, 0.724, 21.806], [3.407, 5.974, 20.004], [4.496, 5.982, 23.568], [8.387, 7.763, 18.127], [0.887, 4.132, 17.601], [5.794, 4.224, 23.194], [4.852, 0.823, 19.531], [7.264, 7.724, 21.809], [4.802, 4.25, 19.541], [2.013, 0.723, 21.802], [9.792, 0.724, 21.616], [9.752, 2.474, 23.571], [6.939, 9.474, 23.622], [2.01, 4.226, 21.797], [3.128, 9.472, 22.086], [4.497, 9.475, 23.559], [10.153, 0.772, 19.56], [2.115, 9.589, 17.858], [0.547, 0.722, 23.197], [9.791, 4.226, 21.617], [5.79, 7.723, 23.195], [0.62, 6.568, 16.126], [0.548, 4.223, 23.198], [8.604, 9.493, 20.021], [0.545, 7.721, 23.201], [0.624, 9.354, 19.402], [1.694, 5.969, 23.621], [3.304, 9.392, 19.916], [1.695, 2.476, 23.614], [3.559, 4.443, 17.945], [3.469, 2.475, 19.898], [7.533, 2.549, 18.125], [3.13, 5.974, 22.089], [8.38, 9.474, 22.098], [4.497, 2.475, 23.558], [10.172, 4.312, 19.427], [6.938, 2.474, 23.618], [8.73, 4.414, 18.003], [6.212, 0.898, 17.819], [8.382, 2.474, 22.097], [9.89, 7.767, 19.542], [3.129, 2.475, 22.084], [8.67, 2.457, 19.826], [0.672, 2.55, 19.69], [9.792, 7.721, 21.616], [0.615, 6.191, 19.081], [2.072, 5.848, 17.426], [7.313, 9.552, 18.303], [4.539, 7.722, 21.606], [2.893, 7.672, 17.927], [2.854, 4.798, 13.537], [8.709, 2.378, 16.402], [3.554, 2.387, 16.189], [1.08, 8.53, 14.25], [4.717, 0.588, 15.961], [2.944, 5.306, 15.6], [2.304, 2.478, 17.992], [9.616, 0.007, 14.478], [0.867, 0.814, 17.834], [10.202, 3.942, 15.691], [1.253, 0.426, 13.913], [4.745, 4.037, 16.035], [8.583, 5.299, 11.887], [6.213, 4.197, 17.713], [3.223, 8.371, 14.254], [4.914, 4.154, 13.771], [6.482, 9.258, 16.332], [8.62, 9.616, 12.735], [7.105, 6.592, 16.071]]}, "notes_on_the_results": {"known_limit": "Where our DFT code holds a lanthanide's 4f shell in the core, it uses pslibrary's PAW files with an added f projector. That projector was set by agreement with VASP, so a repeat in VASP isn't wholly independent. "}, "run_times": ["melt and quench of 2 cells with the learned potential PET-MAD, 64 runs (164 atoms): 3,044 to 5,144 s each on 4 vCPUs (AMD EPYC).", "r²SCAN relaxation in our DFT code, 128 runs (164 atoms): 127 to 1,263 s each on 16 vCPUs (AMD EPYC, Intel Xeon).", "HSE06 single point in our DFT code, 4 runs (164 atoms): 567 to 900 s each on 16 vCPUs (AMD EPYC)."]}